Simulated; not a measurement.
{"formula": "La4Sb2AsN2", "space_group": "C2/m", "property": "orbital make-up of the electronic states", "method": {"name": "r²SCAN+rVV10, with Löwdin's projections of the states", "program": "our DFT code", "known_error": "In our tests on 61 crystals, our DFT code and VASP agreed within 0.05 eV on a centre and 1 point on a share nine times in ten, but another choice of orbitals often changes a share by 10 to 60% of itself, and typically moves a centre by 0.1 eV, or by 0.3 for an early metal's d and 0.7 for a metal's p."}, "notes": ["Our DFT code projects the states on free atoms' orbitals, made orthogonal by Löwdin's method, and our own script averages over energy, so counts and shares are approximate.", "A shell's centre is the mean energy of the middle 80% of its filled states, over all its element's atoms, and its marks are the means around their 10% and 90% points. Its count includes its share of the bonds, so a formally empty shell has one too.", "What a shell has below the lowest energy that is counted, as in the 2s bands of N, O and F, is left out, so its count can be short.", "Energies are from the Fermi level, and states are counted down to −12 eV, or −17 for Sb 5s and As 4s. A shell may have gaps between its marks, so its centre is a mean and needn't be a level. Weight in a distant band can pull a mark far out, and the centre too.", "Densities of states are of both spins, and are converged to about 5%, except beside narrow peaks and in dips. Those at the Fermi level are averaged over about 0.1 eV, so beside a steep edge they take in its tail.", "The rest of the states lies in shells that aren't named, such as most elements' outer s, or in no orbital, as between the atoms. Most metals' empty p shells aren't projected on, so their neighbours' counts and shares take in part of that weight.", "The d shell of La is wide enough to take in part of the neighbours' states, so its weight in the filled states and at the Fermi level can be too high.", "The f shell of La is empty in the free atom, so its count is mixed in from other states, and its weight in the filled states and at the Fermi level depends much on the projection.", "These states are calculated without spin–orbit coupling, which would split Sb 5p."], "structure": {"cell": {"a": 16.325, "b": 4.251, "c": 9.034, "beta": 120.17}, "sites": [["La", "4i", 0.224, 0, 0.1351], ["La", "4i", 0.4786, 0, 0.2122], ["Sb", "4i", 0.0966, 0, 0.5615], ["As", "2a", 0, 0, 0], ["N", "4i", 0.3228, 0, 0.0175]], "relaxed_in": "r²SCAN+rVV10", "starting_structure": "a calculated one from the Alexandria database"}, "values": {"filled_shells": {"La 5d": {"electrons_per_atom": 1.8, "centre_eV": -2.32, "lower_mark_eV": -8.6, "upper_mark_eV": -0.8}, "La 4f": {"electrons_per_atom": 0.2, "centre_eV": -1.36, "lower_mark_eV": -5.2, "upper_mark_eV": -0.2}, "Sb 5s": {"electrons_per_atom": 1.6, "centre_eV": -8.67, "lower_mark_eV": -10.1, "upper_mark_eV": -6.4}, "Sb 5p": {"electrons_per_atom": 3.6, "centre_eV": -1.85, "lower_mark_eV": -3.6, "upper_mark_eV": -0.4}, "As 4s": {"electrons_per_atom": 1.5, "centre_eV": -9.2, "lower_mark_eV": -10.4, "upper_mark_eV": -9.1}, "As 4p": {"electrons_per_atom": 3.8, "centre_eV": -1.2, "lower_mark_eV": -2.2, "upper_mark_eV": -0.5}, "N 2p": {"electrons_per_atom": 3.8, "centre_eV": -1.8, "lower_mark_eV": -2.5, "upper_mark_eV": -0.9}}, "states_at_the_fermi_level_per_eV_per_atom": 0.34, "mean_states_per_eV_per_atom_in_ranges_from_the_fermi_level": {"−1.5 to 0 eV": 0.79, "−0.3 to 0 eV": 0.61, "0 to 0.3 eV": 0.16, "0 to 1.5 eV": 0.18}, "shares_at_the_fermi_level_percent": {"Sb 5p": 49, "N 2p": 14, "As 4p": 14, "La 5d": 13, "La 4f": 8, "the rest": 3}, "states_at_the_fermi_level_per_eV_per_atom_of_its_element": {"La 5d": 0.097, "La 4f": 0.059, "Sb 5s": 0.007, "Sb 5p": 0.75, "As 4s": 0.001, "As 4p": 0.42, "N 2p": 0.21}}, "ground_state": {"method": "r²SCAN+rVV10", "program": "our DFT code", "energy_above_hull_meV_per_atom": 60, "magnetic_order": "none"}, "notes_on_the_results": {"notes": ["Within 1.5 eV of the Fermi level the density of states, per eV and atom and averaged over about 0.1 eV, is highest (1.25) at −1.30 eV. It stays above half of that from −2.73 to −0.63 eV, which reaches beyond those 1.5 eV. Within 1.5 eV of the Fermi level it is lowest (0.067) at +0.35 eV."]}, "run_times": {"this_property": ["Our DFT code, r²SCAN+rVV10 single point with density of states (9 atoms, 9×9×9 k-mesh, 17×17×17 k-mesh for the density of states): 2.4 min on 16 vCPUs (AMD EPYC)."]}}